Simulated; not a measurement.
{"formula": "Ag2Zn2F7", "space_group": "Fd-3m", "property": "orbital make-up of the electronic states", "method": {"name": "r²SCAN, with Löwdin's projections of the states", "program": "our DFT code", "known_error": "In our tests on 61 crystals, our DFT code and VASP agreed within 0.05 eV on a centre and 1 point on a share nine times in ten, but another choice of orbitals often changes a share by 10 to 60% of itself, and typically moves a centre by 0.1 eV, or by 0.3 for an early metal's d and 0.7 for a metal's p."}, "notes": ["Our DFT code projects the states on free atoms' orbitals, made orthogonal by Löwdin's method, and our own script averages over energy, so counts and shares are approximate.", "A shell's centre is the mean energy of the middle 80% of its filled states, over all its element's atoms, and its marks are the means around their 10% and 90% points. Its count includes its share of the bonds, so a formally empty shell has one too.", "What a shell has below the lowest energy that is counted, as in the 2s bands of N, O and F, is left out, so its count can be short.", "In our tests against measurement (in arXiv:1505.05245 and arXiv:2007.11150), r²SCAN put the d states of Zn and Cd 1.6 to 3.2 eV too high.", "Energies are from the Fermi level, and states are counted down to −12 eV, or −17 for Zn 3d. A shell may have gaps between its marks, so its centre is a mean and needn't be a level. Weight in a distant band can pull a mark far out, and the centre too.", "Densities of states are of both spins, and are converged to about 5%, except beside narrow peaks and in dips. Those at the Fermi level are averaged over about 0.1 eV, so beside a steep edge they take in its tail.", "The rest of the states lies in shells that aren't named, such as most elements' outer s, or in no orbital, as between the atoms. Most metals' empty p shells aren't projected on, so their neighbours' counts and shares take in part of that weight.", "The remaining notes are on the crystal's structure and ground state.", "Without a U, r²SCAN can turn an insulating oxide or halide with moments into a metal.", "r²SCAN can give a metal moments that are too large, or that the real one lacks, and can choose the wrong order."], "caution": "Some of these results are doubtful; see the notes after them.", "values": {"filled_shells": {"Ag 4d": {"electrons_per_atom": 9.6, "centre_eV": -1.73, "lower_mark_eV": -3.9, "upper_mark_eV": -0.7}, "Zn 3d": {"electrons_per_atom": 10.0, "centre_eV": -3.37, "lower_mark_eV": -5.2, "upper_mark_eV": -1.3}, "F 2p": {"electrons_per_atom": 5.7, "centre_eV": -3.54, "lower_mark_eV": -5.5, "upper_mark_eV": -1.0}}, "states_at_the_fermi_level_per_eV_per_atom": 0.23, "mean_states_per_eV_per_atom_in_ranges_from_the_fermi_level": {"−1.5 to 0 eV": 0.94, "−0.3 to 0 eV": 0.13, "0 to 0.3 eV": 0.29, "0 to 1.5 eV": 0.059}, "shares_at_the_fermi_level_percent": {"Ag 4d": 69, "F 2p": 29, "Zn 3d": 1, "the rest": 1}, "states_at_the_fermi_level_per_eV_per_atom_of_its_element": {"Ag 4d": 0.89, "Zn 3d": 0.011, "F 2p": 0.11}}, "structure": {"origin_choice": 2, "cell": {"a": 10.372}, "sites": [["Ag", "16c", 0, 0, 0], ["Zn", "16d", 0.5, 0.5, 0.5], ["F", "8a", 0.125, 0.125, 0.125], ["F", "48f", 0.4193, 0.125, 0.125]], "relaxed_in": "r²SCAN", "starting_structure": "a calculated one from the Alexandria database"}, "ground_state": {"method": "r²SCAN", "program": "our DFT code", "energy_above_hull_meV_per_atom": 11, "magnetic_order": "ferromagnetic"}, "notes_on_the_results": {"notes": ["Averaged over about 0.1 eV, the curve that gives the ranges' means has 0.449 at its own Fermi level, so the figures at the Fermi level depend much on how the states are smeared and sampled.", "Within 1.5 eV of the Fermi level the density of states, per eV and atom and averaged over about 0.1 eV, is highest (2.10) at −0.75 eV. It stays above half of that from −1.08 to −0.53 eV. Within 1.5 eV of the Fermi level it is lowest (0.000) at +1.45 eV.", "The remaining notes are on the crystal's structure and ground state.", "The Ag ions lie on a symmetry axis and, by a rough count from the net moment, may have their d level partly filled, and no run started from a Jahn–Teller distortion that alternates from ion to ion. So r²SCAN could have missed a gap that needs such a distortion, or an order of the orbitals or charges.", "The ground state's Fermi level lies about 0.2 eV below a gap of about 2.7 eV, with 2 holes between them for every 22 atoms."]}, "run_times": {"this_property": ["Our DFT code, r²SCAN single point with density of states (22 atoms, 6×6×6 k-mesh, 11×11×11 k-mesh for the density of states, spin-polarised): 35 s on 16 vCPUs (AMD EPYC)."]}}